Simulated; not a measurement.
{"formula": "Mn2Rh3In", "space_group": "Cmmm", "property": "magnetocrystalline anisotropy and orbital moments", "method": {"name": "r²SCAN with spin–orbit coupling, in the projected form, by second variation, summed by tetrahedra", "program": "dft", "known_error": "On 20 ferromagnetic metals in our tests, given their measured structures and orders, it had the measured easy direction for 16 and the anisotropy constant within a factor of two for 10, but another order can reverse its sign. r²SCAN has no unique form for spins that can tilt. On 60 random magnets with small cells, in the DFT code but with smearing, older PAW data and coarser k-meshes, the spin–orbit part in its multicollinear form, which we trust less, differed from the projected form's by a median of 21%, and had the other sign for 6. In the projected form, second variation came within 10% of self-consistent runs for 56 of the 58 of those that had both."}, "notes": ["These values belong to the calculated collinear order, which may well not be the real one, and another order would have others.", "The anisotropy is for 0 K, and includes the dipolar energy. We haven't tested the orbital moments against measurements.", "An element's sites are numbered as they come in the structure.", "The remaining notes are on the crystal's structure and ground state.", "r²SCAN can give a metal moments that are too large, or that the real one lacks, and can choose the wrong order.", "r²SCAN's large moments on Mn made several metals' volumes over 5% too large in our tests."], "values": {"anisotropy_constant_MJ_per_m3": 0.14, "anisotropy_energy_meV_per_magnetic_atom": 0.039, "easy_axis": "b", "hard_axis": "c", "direction_is_clear_of_the_k_point_error": true, "orbital_moments_μB": {"spins along b": {"Mn": 0.018, "Rh2": 0.009}, "spins along a": {"Mn": 0.022, "Rh2": 0.014}}}, "structure": {"cell": {"a": 4.343, "b": 13.065, "c": 3.151}, "sites": [["Mn", "4i", 0, 0.331, 0], ["Rh", "2c", 0.5, 0, 0.5], ["Rh", "4j", 0, 0.1701, 0.5], ["In", "2a", 0, 0, 0]], "relaxed_in": "r²SCAN", "starting_structure": "a calculated one from the Alexandria database"}, "ground_state": {"method": "r²SCAN", "program": "dft", "energy_above_hull_meV_per_atom": 17, "magnetic_order": "antiferromagnetic"}, "notes_on_the_results": {"notes": ["In the calculated order, spins are parallel out to 4.37 Å, and opposed in all of the Mn–Mn pairs at 4.42 Å and in none at 5.37 Å. The real crystal's pattern can be another.", "Spin–orbit coupling is added to the collinear state by second variation. In r²SCAN the spin moments within atomic spheres are Mn ±3.96, Rh2 ±0.47 μB. The magnetic atoms are taken to be those of Mn.", "The easiest direction is b. Spins along a cost 0.0388 meV per magnetic atom more, and along c, the hardest, 0.0498. The barrier between the first two is K = 0.139 MJ/m³, to within about 0.060 from the k-points and how they are summed.", "In meV per magnetic atom, the energy along a less that along b is made of +0.216 from spin–orbit coupling in second variation with smearing, +0.021 from removing the smearing and −0.198 from the dipolar fields between the atoms (without a sample's shape). Half the change in each element's spin–orbit energy is Mn −0.063, Rh +0.279, In −0.008. That splits what two elements cause together equally between them, and would add up to the first part if second order were exact.", "Orbital moments are means over a site's atoms, projected on orthogonalised (Löwdin) atomic orbitals, in second variation, and positive where parallel to the atom's spin.", "The dipolar part is summed over the spin density of the run without spin–orbit coupling. It leaves out each atom's field on itself, taking an atom to be all the points that lie nearest to it. With touching spheres as the atoms, it would be −0.200 meV per magnetic atom, in place of −0.198.", "In its projected form, r²SCAN sees the spin density only along the direction that is being tested, so a tilt of the spins away from that direction has no exchange field.", "The finest k-mesh has 2,352 points. The directions' energies are summed on it by tetrahedra, which have no smearing but converge more slowly with the k-mesh. The density, the spin and orbital moments and the elements' shares have a Gaussian smearing of 0.1 eV. The PAW data and the cutoff, of 528 eV, are the defaults of the DFT code."]}, "run_times": {"this_property": ["r²SCAN single point (12 atoms, 294 k-points, spin-polarised): 23 s on 8 vCPUs (Intel Xeon).", "NumPy and SciPy, dipolar sum over the spin density: 4 s on 8 vCPUs (Intel Xeon).", "r²SCAN single point with force-theorem magnetic anisotropy, continued from the converged state (12 atoms, 294 k-points, 2,352-point k-mesh for the non-self-consistent bands, spin-polarised): 4.9 min on 8 vCPUs (Intel Xeon).", "Together these used 43 vCPU-minutes."]}}